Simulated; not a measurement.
{"molecule": "W(vinyl)Cl5", "what": "How pentachloro(vinyl)tungsten ionises, takes up an electron and breaks into ions, in the gas", "formula": "C2H3Cl5W", "ligands": {"vinyl": "vinyl"}, "about": "Each species is calculated as one molecule in vacuum, in its lowest form found. Molecules are chosen to fill series, and some have never been made.", "series": ["The ions of WCl5X, in the gas", "Ions by the loss of X from WCl5X, in the gas", "Ions by the loss of Cl from WCl5X, in the gas"], "method": {"program": "PySCF 2.15.1, with density fitting. Our own code converges most of its orbitals, by direct minimisation, moves the atoms, and does some of its sums in a faster order.", "structures": "Relaxed in ωB97X-D3(BJ) and def2-TZVP (def2-SVP on C and H past 12 atoms), with core potentials beyond Kr, and with diffuse s and p functions for an anion. Differences of its forces gave the harmonic vibrations. Hirshfeld's charges and spins rest on spherical, spin-restricted Hartree–Fock atoms in their ground configurations, with fractional fillings.", "search": "A neutral's shapes, conformers and spins were searched with the learned potential OrbMol-v2, and then with DFT. Each ion was relaxed in its likely spins, first in def2-SVP, from the neutral's structure, from forms that the potential proposed and, with up to 8 atoms, from stretched and bent ones. It's the lowest form that any start reached, even if its bonds changed. Other isomers weren't searched for, and may lie lower.", "energies": "Differences of single points on those structures, with all electrons and scalar relativity (X2C), in x2c-TZVPPall with diffuse s, p and d functions (on H, x2c-TZVPall with a diffuse s). Each electronic state is the lowest found in ωB97X-D3(BJ), and the other methods start from it. Open shells are unrestricted, and so is a singlet where that was found to lower it. The main method is ωB97M-V, whose VV10 term is added after convergence, and B2GP-PLYP is a double hybrid. Each species has the spin that is lowest in ωB97M-V, unless all three other functionals put another lower. PBE0, and r²SCAN more so, tend to spread a hole or an extra electron too widely, which makes such ions too stable. An anion counts only if it holds its electron, in ωB97M-V and at its own structure, since the energy of one that doesn't depends on the basis.", "shared_terms": "Every method's value includes the same spin–orbit shift, from two-component X2C with Boettger's screening, in a split-valence basis, with 30% exact and 70% non-collinear Slater exchange, whose spin part is scaled where a transition metal's spin would otherwise change. In tests that scaling itself lowered a state by up to 0.14 eV (2% of an ionisation energy), and which states had it isn't recorded. The shift can also miss much of a degenerate level's lowering, which matters most in small radicals of heavy metals. Adiabatic values and thresholds are for 0 K, with the same unscaled zero-point energies. Vertical ones have none. An affinity is positive where the anion lies below the neutral.", "neutrals_whose_search_was_refined_in_PBE0-D3(BJ)_in_dft": ["W(vinyl)Cl5", "WCl5", "C2H3"]}, "checks_against_measurements": ["On 24 measured vertical ionisation energies of transition metals' compounds (d⁰ and d¹⁰ halides and oxides, metallocenes and two carbonyls), ωB97M-V is off by a mean of 0.22 eV (2.3%), which passes the limit of 5% that was set beforehand, as do its trends. It had no case like this one, so this counts as unchecked.", "On 23 measured adiabatic ionisation energies of transition metals' compounds (small oxides, carbonyls, Cp compounds and three monofluorides), ωB97M-V is off by a mean of 0.22 eV (2.9%), which passes the limit of 5% that was set beforehand, as do its trends. It had no case like this one, so this counts as unchecked.", "On 36 measured adiabatic electron affinities of transition metals' compounds (mostly oxides and carbonyls, with only two halides), ωB97M-V is off by a mean of 0.20 eV (9.8%), which passes the limit of 12% that was set beforehand, as do its trends. It had no case like this one, so this counts as unchecked.", "On 14 measured vertical detachment energies (two thirds of them of metal halides' closed-shell anions), ωB97M-V is off by a mean of 0.13 eV (2.7%), but that is too few to judge. It gave no value for 1 more. Its mean signed error is -2.0%, and its largest is 0.22 eV. Its differences between related molecules are 17% off, and 5 of the 5 that are clearly not zero have the right sign. The other methods' mean errors are PBE0-D3(BJ) 11.1% on 14, r²SCAN-D4 15.0% on 14, B2GP-PLYP-D3(BJ) 5.4% on 14, CCSD(T) 1.2% on 14.", "On 16 measured thresholds of dissociative ionisation (of halomethanes, three hydrides and three carbonyls), ωB97M-V is off by a mean of 0.25 eV (2.1%), which passes the limit of 3% that was set beforehand, as do its trends. It had no case like this one, so this counts as unchecked.", "Vertical affinities and the other thresholds have no check of their own."], "check_of_the_search": "120 of these molecules, of up to 25 atoms, were drawn at random and calculated again from other starts, with twice the search. Of 63 main-group ones, 59 kept their ionisation energies and adiabatic affinity within 0.05 eV (about 0.5% of an ionisation energy), and in 1 a value changed by over 0.2 eV or only one search found the ion. Of 57 with a transition metal, 54 kept their ionisation energies and adiabatic affinity within 0.05 eV (about 0.5% of an ionisation energy), and in none a value changed by over 0.2 eV or only one search found the ion.", "check_in_a_second_code": "Psi4 1.11 repeated ωB97M-V's single points for 56 small molecules drawn at random, from its own first guess and with no search for the electronic state. Of 99 adiabatic ionisation energies and affinities, 88 agree within 0.02 eV (about 0.2% of an ionisation energy, or 1% of an affinity), and 9 differ by over 0.1 eV. In 8 of those Psi4's total energies are the higher, as they would be if it stopped in a higher state. The median difference is 0.3 meV. ", "doubts": ["Some of these results are doubtful; see the notes after them."], "ionisation": {"vertical_ionisation_energy": {"eV": {"ωB97M-V": 10.08, "PBE0-D3(BJ)": 9.91, "r²SCAN-D4": 9.7, "B2GP-PLYP-D3(BJ)": 10.04}, "agreement": "They agree on its sign, and span 0.38 eV (4% of ωB97M-V's).", "of_which_eV": {"spin–orbit": 0.0}}, "adiabatic_ionisation_energy": {"the_ion_is": "rearranged", "eV": {"ωB97M-V": 7.25, "PBE0-D3(BJ)": 7.43, "r²SCAN-D4": 7.64, "B2GP-PLYP-D3(BJ)": 7.61}, "agreement": "They agree on its sign, and span 0.39 eV (5% of ωB97M-V's).", "of_which_eV": {"zero-point": 0.05, "spin–orbit": -0.06}}, "the_ion's_relaxation_from_the_neutral's_structure_in_ωB97M-V_eV": -2.82, "the_orbital_that_is_emptied_in_ωB97M-V": {"percent_on": {"C 2p": 81, "Cl 3p": 15}, "rms_radius_Å": 1.7, "without_that_electron_it_is_a": "doublet"}, "notes": ["W(vinyl)Cl5⁺ has 1 stretched or broken W–C bond (3.51 Å) and 1 new C–Cl contact at a bonding distance (1.76 Å).", "A spectrum is unlikely to show the adiabatic value, since that form is so unlike the neutral, and a barrier may lie between them."]}, "attachment": {"vertical_electron_affinity": {"eV": {"ωB97M-V": 3.77, "PBE0-D3(BJ)": 3.47, "r²SCAN-D4": 3.24, "B2GP-PLYP-D3(BJ)": 3.34}, "agreement": "They agree on its sign, and span 0.53 eV (14% of ωB97M-V's).", "of_which_eV": {"spin–orbit": 0.11}}, "adiabatic_electron_affinity": {"eV": {"ωB97M-V": 4.08, "PBE0-D3(BJ)": 3.74, "r²SCAN-D4": 3.56, "B2GP-PLYP-D3(BJ)": 3.68}, "agreement": "They agree on its sign, and span 0.52 eV (13% of ωB97M-V's).", "of_which_eV": {"zero-point": 0.01, "spin–orbit": 0.11}}, "anion's_vertical_detachment_energy": {"eV": {"ωB97M-V": 4.3, "PBE0-D3(BJ)": 3.93, "r²SCAN-D4": 3.66, "B2GP-PLYP-D3(BJ)": 3.79}, "agreement": "They agree on its sign, and span 0.64 eV (15% of ωB97M-V's).", "of_which_eV": {"spin–orbit": 0.12}}, "the_ion's_relaxation_from_the_neutral's_structure_in_ωB97M-V_eV": -0.31, "the_extra_electron's_orbital_in_the_relaxed_anion_in_ωB97M-V": {"percent_on": {"W 5d": 67, "Cl 3p": 27}, "rms_radius_Å": 1.8, "without_that_electron_it_is_a": "singlet"}}, "breaking": {"a_threshold_is": "The least energy that an electron has to bring, for two parts at rest in their lowest forms. An ion can appear later than that, since no barrier or rate of breaking is calculated, and attachment happens only at the molecule's resonances, which aren't calculated either. A negative threshold means that the step gives out energy. To break a bond into neutrals or an ion pair, an electron usually has to excite the molecule first, which can take several eV more than the energy given. Only the breaks that are listed were calculated, and another, such as one within a ligand or the loss of H2 or HX, may need less.", "breaks": [{"parts": [{"species": "WCl5", "name": "tungsten pentachloride", "spins": {"WCl5": "doublet", "WCl5⁺": "singlet", "WCl5⁻": "triplet"}, "in_ωB97M-V_eV": {"adiabatic ionisation energy": 8.82, "adiabatic electron affinity": 3.58}}, {"species": "C2H3", "name": "vinyl radical", "spins": {"C2H3": "doublet", "C2H3⁺": "singlet", "C2H3⁻": "singlet"}, "in_ωB97M-V_eV": {"adiabatic ionisation energy": 8.45, "adiabatic electron affinity": 0.7}}], "thresholds": [{"bond dissociation energy at 0 K": "W(vinyl)Cl5 → WCl5 + C2H3", "eV": {"ωB97M-V": 1.23, "PBE0-D3(BJ)": 1.41, "r²SCAN-D4": 1.47, "B2GP-PLYP-D3(BJ)": 1.62}, "agreement": "They agree on its sign, and span 0.39 eV (32% of ωB97M-V's).", "of_which_eV": {"zero-point": -0.14, "spin–orbit": -0.09}}, {"dissociative ionisation": "e⁻ + W(vinyl)Cl5 → WCl5⁺ + C2H3 + 2 e⁻", "eV": {"ωB97M-V": 10.05, "PBE0-D3(BJ)": 9.96, "r²SCAN-D4": 9.8, "B2GP-PLYP-D3(BJ)": 10.02}, "agreement": "They agree on its sign, and span 0.25 eV (2% of ωB97M-V's).", "of_which_eV": {"zero-point": -0.11, "spin–orbit": 0.02}, "dissociation_energy_of_W(vinyl)Cl5⁺_into_these_in_ωB97M-V_eV": 2.81}, {"dissociative ionisation": "e⁻ + W(vinyl)Cl5 → WCl5 + C2H3⁺ + 2 e⁻", "eV": {"ωB97M-V": 9.68, "PBE0-D3(BJ)": 10.11, "r²SCAN-D4": 10.22, "B2GP-PLYP-D3(BJ)": 10.19}, "agreement": "They agree on its sign, and span 0.54 eV (6% of ωB97M-V's).", "of_which_eV": {"zero-point": -0.19, "spin–orbit": -0.09}, "dissociation_energy_of_W(vinyl)Cl5⁺_into_these_in_ωB97M-V_eV": 2.44}, {"dissociative attachment": "e⁻ + W(vinyl)Cl5 → WCl5⁻ + C2H3", "eV": {"ωB97M-V": -2.35, "PBE0-D3(BJ)": -1.88, "r²SCAN-D4": -1.65, "B2GP-PLYP-D3(BJ)": -1.65}, "agreement": "They agree on its sign, and span 0.70 eV (30% of ωB97M-V's).", "of_which_eV": {"zero-point": -0.15, "spin–orbit": -0.03}, "dissociation_energy_of_W(vinyl)Cl5⁻_into_these_in_ωB97M-V_eV": 1.74}, {"dissociative attachment": "e⁻ + W(vinyl)Cl5 → WCl5 + C2H3⁻", "eV": {"ωB97M-V": 0.53, "PBE0-D3(BJ)": 0.89, "r²SCAN-D4": 1.01, "B2GP-PLYP-D3(BJ)": 1.02}, "agreement": "They agree on its sign, and span 0.49 eV (92% of ωB97M-V's).", "of_which_eV": {"zero-point": -0.16, "spin–orbit": -0.09}, "dissociation_energy_of_W(vinyl)Cl5⁻_into_these_in_ωB97M-V_eV": 4.62}, {"ion pair": "e⁻ + W(vinyl)Cl5 → WCl5⁻ + C2H3⁺ + e⁻", "eV": {"ωB97M-V": 6.11, "PBE0-D3(BJ)": 6.82, "r²SCAN-D4": 7.1, "B2GP-PLYP-D3(BJ)": 6.92}, "agreement": "They agree on its sign, and span 0.99 eV (16% of ωB97M-V's).", "of_which_eV": {"zero-point": -0.2, "spin–orbit": -0.03}}]}, {"parts": [{"species": "W(vinyl)Cl4", "name": "tetrachloro(vinyl)tungsten", "spins": {"W(vinyl)Cl4": "doublet", "W(vinyl)Cl4⁺": "singlet", "W(vinyl)Cl4⁻": "triplet"}, "in_ωB97M-V_eV": {"adiabatic ionisation energy": 8.32, "adiabatic electron affinity": 3.16}}, {"species": "Cl", "name": "chlorine atom", "spins": {"Cl": "doublet", "Cl⁺": "triplet", "Cl⁻": "singlet"}, "in_ωB97M-V_eV": {"adiabatic ionisation energy": 12.99, "adiabatic electron affinity": 3.59}}], "thresholds": [{"bond dissociation energy at 0 K": "W(vinyl)Cl5 → W(vinyl)Cl4 + Cl", "eV": {"ωB97M-V": 1.7, "PBE0-D3(BJ)": 1.94, "r²SCAN-D4": 2.17, "B2GP-PLYP-D3(BJ)": 2.05}, "agreement": "They agree on its sign, and span 0.47 eV (28% of ωB97M-V's).", "of_which_eV": {"zero-point": -0.02, "spin–orbit": -0.12}}, {"dissociative ionisation": "e⁻ + W(vinyl)Cl5 → W(vinyl)Cl4⁺ + Cl + 2 e⁻", "eV": {"ωB97M-V": 10.02, "PBE0-D3(BJ)": 10.02, "r²SCAN-D4": 10.07, "B2GP-PLYP-D3(BJ)": 10.01}, "agreement": "They agree on its sign, and span 0.06 eV (1% of ωB97M-V's).", "of_which_eV": {"zero-point": 0.0, "spin–orbit": -0.06}, "dissociation_energy_of_W(vinyl)Cl5⁺_into_these_in_ωB97M-V_eV": 2.78}, {"dissociative ionisation": "e⁻ + W(vinyl)Cl5 → W(vinyl)Cl4 + Cl⁺ + 2 e⁻", "eV": {"ωB97M-V": 14.69, "PBE0-D3(BJ)": 14.91, "r²SCAN-D4": 15.19, "B2GP-PLYP-D3(BJ)": 14.93}, "agreement": "They agree on its sign, and span 0.50 eV (3% of ωB97M-V's).", "of_which_eV": {"zero-point": -0.02, "spin–orbit": -0.1}, "dissociation_energy_of_W(vinyl)Cl5⁺_into_these_in_ωB97M-V_eV": 7.44}, {"dissociative attachment": "e⁻ + W(vinyl)Cl5 → W(vinyl)Cl4⁻ + Cl", "eV": {"ωB97M-V": -1.46, "PBE0-D3(BJ)": -0.96, "r²SCAN-D4": -0.59, "B2GP-PLYP-D3(BJ)": -0.82}, "agreement": "They agree on its sign, and span 0.87 eV (60% of ωB97M-V's).", "of_which_eV": {"zero-point": -0.05, "spin–orbit": -0.1}, "dissociation_energy_of_W(vinyl)Cl5⁻_into_these_in_ωB97M-V_eV": 2.63}, {"dissociative attachment": "e⁻ + W(vinyl)Cl5 → W(vinyl)Cl4 + Cl⁻", "eV": {"ωB97M-V": -1.88, "PBE0-D3(BJ)": -1.58, "r²SCAN-D4": -1.4, "B2GP-PLYP-D3(BJ)": -1.46}, "agreement": "They agree on its sign, and span 0.48 eV (26% of ωB97M-V's).", "of_which_eV": {"zero-point": -0.02, "spin–orbit": -0.08}, "dissociation_energy_of_W(vinyl)Cl5⁻_into_these_in_ωB97M-V_eV": 2.2}, {"ion pair": "e⁻ + W(vinyl)Cl5 → W(vinyl)Cl4⁺ + Cl⁻ + e⁻", "eV": {"ωB97M-V": 6.44, "PBE0-D3(BJ)": 6.5, "r²SCAN-D4": 6.5, "B2GP-PLYP-D3(BJ)": 6.5}, "agreement": "They agree on its sign, and span 0.06 eV (1% of ωB97M-V's).", "of_which_eV": {"zero-point": 0.0, "spin–orbit": -0.02}}]}], "notes": ["In ωB97M-V the lowest dissociative ionisation here is e⁻ + W(vinyl)Cl5 → WCl5 + C2H3⁺ + 2 e⁻, at 9.68 eV. Another is lower in PBE0-D3(BJ), r²SCAN-D4 and B2GP-PLYP-D3(BJ).", "In ωB97M-V the lowest dissociative attachment here is e⁻ + W(vinyl)Cl5 → WCl5⁻ + C2H3, at -2.35 eV. It's the lowest in the other methods too."]}, "structures": [{"species": "W(vinyl)Cl5", "spin": "singlet", "in_ωB97X-D3(BJ)": {"parts": [{"part": "W", "count": 1, "Hirshfeld_charge_e": 0.57}, {"part": "vinyl", "count": 1, "distances_Å": {"W–C": 2.094}, "Hirshfeld_charge_e": -0.09}, {"part": "Cl", "count": 1, "distances_Å": {"W–Cl": 2.324}, "Hirshfeld_charge_e": -0.12}, {"part": "Cl", "count": 2, "distances_Å": {"W–Cl": 2.285}, "Hirshfeld_charge_e": -0.11}, {"part": "Cl", "count": 2, "distances_Å": {"W–Cl": 2.265}, "Hirshfeld_charge_e": -0.07}], "angles_degrees": {"C–W–Cl": [80, 84, 104, 161], "Cl–W–Cl": [81, 87, 94, 95, 97, 98, 164, 176]}, "zero_point_energy_eV": 1.32, "atoms_Å": "W 0.000 0.000 0.000; C 1.300 -1.345 -2.619; C 0.360 -1.142 -1.719; H 2.246 -0.815 -2.571; H 1.156 -2.047 -3.435; H -0.592 -1.692 -1.792; Cl 2.149 0.721 -0.513; Cl 0.306 1.475 1.718; Cl 0.718 -1.857 1.080; Cl -2.110 -0.598 0.637; Cl -0.981 1.430 -1.457"}}, {"species": "W(vinyl)Cl5⁺", "spin": "doublet", "⟨S²⟩_in_ωB97M-V": 0.75, "starts_relaxed": {"by the learned potential": 24, "by DFT": 3}, "in_ωB97X-D3(BJ)": {"parts": [{"part": "W", "count": 1, "Hirshfeld_charge_e": 0.56, "Hirshfeld_spin": 0.73}, {"part": "vinyl", "count": 1, "distances_Å": {"W–C": 3.507}, "Hirshfeld_charge_e": 0.19, "Hirshfeld_spin": 0.01}, {"part": "Cl", "count": 2, "distances_Å": {"W–Cl": 2.198}, "Hirshfeld_charge_e": 0.04, "Hirshfeld_spin": 0.03}, {"part": "Cl", "count": 2, "distances_Å": {"W–Cl": 2.207}, "Hirshfeld_charge_e": 0.01, "Hirshfeld_spin": 0.1}, {"part": "Cl", "count": 1, "distances_Å": {"W–Cl": 2.592}, "Hirshfeld_charge_e": 0.15, "Hirshfeld_spin": 0.01}], "angles_degrees": {"C–W–Cl": [29, 72, 73, 110, 153], "Cl–W–Cl": [81, 84, 85, 96, 97, 115, 116, 125, 178]}, "zero_point_energy_eV": 1.366, "atoms_Å": "W 0.000 0.000 0.000; C 0.358 -0.747 -4.271; C -0.613 -0.680 -3.385; H 1.091 0.040 -4.398; H 0.422 -1.620 -4.911; H -1.397 -1.401 -3.204; Cl 1.956 -0.280 -0.963; Cl -0.557 2.085 0.458; Cl 0.645 -0.556 2.034; Cl -1.690 -1.406 -0.117; Cl -0.771 0.746 -2.359"}}, {"species": "W(vinyl)Cl5⁻", "spin": "doublet", "⟨S²⟩_in_ωB97M-V": 0.76, "starts_relaxed": {"by the learned potential": 24, "by DFT": 2}, "in_ωB97X-D3(BJ)": {"parts": [{"part": "W", "count": 1, "Hirshfeld_charge_e": 0.46, "Hirshfeld_spin": 0.78}, {"part": "vinyl", "count": 1, "distances_Å": {"W–C": 2.129}, "Hirshfeld_charge_e": -0.29, "Hirshfeld_spin": 0.04}, {"part": "Cl", "count": 2, "distances_Å": {"W–Cl": 2.338}, "Hirshfeld_charge_e": -0.23, "Hirshfeld_spin": 0.07}, {"part": "Cl", "count": 1, "distances_Å": {"W–Cl": 2.385}, "Hirshfeld_charge_e": -0.31, "Hirshfeld_spin": 0.06}, {"part": "Cl", "count": 1, "distances_Å": {"W–Cl": 2.295}, "Hirshfeld_charge_e": -0.17, "Hirshfeld_spin": 0.0}, {"part": "Cl", "count": 1, "distances_Å": {"W–Cl": 2.343}, "Hirshfeld_charge_e": -0.21, "Hirshfeld_spin": -0.01}], "angles_degrees": {"C–W–Cl": [79, 88, 92, 95, 165], "Cl–W–Cl": [86, 88, 91, 92, 100, 174, 176]}, "zero_point_energy_eV": 1.308, "atoms_Å": "W 0.000 0.000 0.000; C 0.984 -1.538 -2.494; C -0.073 -1.034 -1.860; H 1.997 -1.378 -2.139; H 0.874 -2.142 -3.395; H -1.060 -1.223 -2.278; Cl 2.105 0.892 -0.489; Cl -0.280 1.574 1.770; Cl 1.056 -1.694 1.131; Cl -2.043 -1.011 0.548; Cl -1.078 1.585 -1.346"}}], "notes_on_the_results": {"doubts": ["ωB97M-V lies 0.71 eV outside the other functionals' range for e⁻ + W(vinyl)Cl5 → WCl5⁻ + C2H3⁺ + e⁻ (and over 0.3 eV for the adiabatic electron affinity, the anion's vertical detachment energy and 5 more thresholds), so the main value is unsure. In smaller compounds of transition metals where it did so, CCSD(T) usually lay towards the others."]}, "run_times": ["ωB97X-D3(BJ) relaxations of a neutral species, with its vibrations, and its single points in four functionals and with spin–orbit coupling, and its ions at that structure, its Hartree–Fock orbitals and its dipole in small fields, in PySCF, 3 runs (6 to 11 atoms): 1,777 to 2,834 s each on 8 vCPUs (AMD EPYC).", "search over the ions' shapes, conformers and spins, with the learned potential OrbMol-v2, 4 runs (5 to 11 atoms): 30 to 93 s each on 4 vCPUs (AMD EPYC).", "ωB97X-D3(BJ) relaxations of a cation, with its vibrations, and its single points in four functionals and with spin–orbit coupling, in PySCF, 3 runs (6 to 11 atoms): 1,019 to 2,450 s each on 8 vCPUs (AMD EPYC).", "ωB97X-D3(BJ) relaxations of an anion, with its vibrations, and its single points in four functionals and with spin–orbit coupling, in PySCF, 3 runs (6 to 11 atoms): 2,728 to 4,264 s each on 8 vCPUs (AMD EPYC).", "ωB97X-D3(BJ) relaxations of a neutral species, with its vibrations, and its single points in four functionals and with spin–orbit coupling, and its ions at that structure, its Hartree–Fock orbitals and its dipole in small fields, in PySCF, 2 runs (1 to 5 atoms): 20 to 86 s each on 4 vCPUs (AMD EPYC).", "ωB97X-D3(BJ) relaxations of a cation, with its vibrations, and its single points in four functionals and with spin–orbit coupling, in PySCF, 2 runs (1 to 5 atoms): 14 to 48 s each on 4 vCPUs (AMD EPYC).", "ωB97X-D3(BJ) relaxations of an anion, with its vibrations, and its single points in four functionals and with spin–orbit coupling, in PySCF, 2 runs (1 to 5 atoms): 13 to 56 s each on 4 vCPUs (AMD EPYC).", "search over shapes, conformers and spins, with the learned potential OrbMol-v2 (10 atoms): 35 s on 4 vCPUs (AMD EPYC)."]}